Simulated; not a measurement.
{"formula": "Ca3MgSe4", "space_group": "P4/mmm", "property": "lattice thermal conductivity", "of": {"temperature_K": 300}, "method": {"name": "the phonons' Boltzmann equation with three-phonon, four-phonon and isotope scattering, and wave-like tunnelling between branches, on forces from r²SCAN+rVV10", "program": "The DFT code, phono3py 4.13 and FourPhonon 1.3, with our own scripts for the force constants", "known_error": "In our tests near 300 K, some in PBEsol, crystals that were too anharmonic for this method or had imaginary modes came out at 0.3 to 4 times the measured value."}, "notes": ["Ca and Mg are ordered here on sites with like surroundings, over which a real sample may mix them at random. The conductivity is the ordered model's. Scattering by disorder is left out, so the disordered alloy's may be several times lower, above all where it mixes unlike masses.", "An element's sites are numbered in the order in which the structure lists them.", "Wavevectors q are in the reciprocal axes of the conventional cell.", "The remaining notes are on the crystal's structure and ground state.", "The gap in r²SCAN+rVV10 is typically 20 to 30% too narrow, by our tests."], "caution": "Some of these results are doubtful; see the notes after them.", "structure": {"cell": {"a": 4.118, "c": 11.569}, "sites": [["Ca", "1a", 0, 0, 0], ["Ca", "2h", 0.5, 0.5, 0.2546], ["Mg", "1b", 0, 0, 0.5], ["Se", "1c", 0.5, 0.5, 0], ["Se", "1d", 0.5, 0.5, 0.5], ["Se", "2g", 0, 0, 0.2596]], "relaxed_in": "r²SCAN+rVV10", "starting_structure": "a calculated one, made by putting other elements into a structure from the Materials Project or the Crystallography Open Database and relaxing it with the learned potential PET-OMat"}, "values": {"conductivity_W_per_m_K": null}, "ground_state": {"method": "r²SCAN+rVV10", "program": "dft", "energy_above_hull_meV_per_atom": 34, "magnetic_order": "none"}, "notes_on_the_results": {"notes": ["The conductivity isn't settled, since at 300 K the calculated widths of its phonons are on average 14.7% of their frequencies, and we trust this perturbation theory only up to 8%. Without four-phonon scattering, whose calculated rates are unsure once they are so high, the mean width would be 5.7%. The fitted force constants give no imaginary phonon.", "The solution itself came to 2.21 W/(m K), as a mean over directions. That and the figures below may be far off, and count as no values. In our tests, crystals that were too anharmonic mostly came out at 0.4 to 0.9 times their measured conductivities, but CuI at 4 times. The force constants were fitted to the forces in 90 randomly displaced supercells, with Born charges found by perturbation theory with r²SCAN.", "By direction, the solution came to 2.46 W/(m K) in the plane of a and b, and 1.70 along c.", "The heat capacity is 1.61 MJ/(m³ K). In displacements as large as classical thermal motion's, the cubic forces are 18% of the harmonic ones. The strongest bonds set that figure, which says little of a loosely held atom. Over all the modes, most of which carry little heat, the phonons' widths are on average 14.7% of their frequencies, and would be 5.7% without four-phonon scattering. Four-phonon collisions make 38% of the scattering of those that carry the heat.", "Half of the heat is carried by phonons below 103 cm⁻¹, and nine tenths below 206, in a spectrum that reaches 293. Half is carried by free paths of over 4.9 nm, in modes that hold 4.7% of the heat capacity. Half is carried by phonons that are faster than 2.4 km/s, and half by those that live longer than 2.5 ps. These medians follow whichever modes still carry the heat, so more scattering can raise them.", "By frequency, in steps of 25 cm⁻¹ from zero, the shares of the heat are 16, 17, 4, 11, 20, 10, 2, 7, 6 and 4%, with 2% above 250. By branch, counted from the lowest at each wavevector, the first 6 carry 16, 12, 10, 2, 5 and 6%, and the other 18 together 50%.", "These are the 8 modes with the largest shares of the heat on this mesh of 1,445 wavevectors, each with its number of equivalent wavevectors, its frequency, speed and lifetime, and their joint share: branch 2 at q = (1/17, 1/17, 0), ×4, 19 cm⁻¹, 2.7 km/s, 140 ps, 4.9%; branch 1 at q = (1/17, 0, 0), ×4, 14 cm⁻¹, 2.8 km/s, 100 ps, 4.1%; branch 3 at q = (1/17, 0, 1/5), ×8, 38 cm⁻¹, 5.1 km/s, 14 ps, 3.7%; branch 1 at q = (2/17, 1/17, 0), ×8, 30 cm⁻¹, 2.6 km/s, 43 ps, 2.2%; branch 3 at q = (1/17, 0, 0), ×4, 24 cm⁻¹, 5.0 km/s, 12 ps, 1.6%; branch 1 at q = (0, 0, 1/5), ×2, 17 cm⁻¹, 2.8 km/s, 58 ps, 1.5%; branch 2 at q = (0, 0, 1/5), ×2, 17 cm⁻¹, 2.8 km/s, 58 ps, 1.5%; branch 1 at q = (1/17, 1/17, 0), ×4, 19 cm⁻¹, 2.7 km/s, 40 ps, 1.4%. The modes nearest Γ also stand for the longer waves that the mesh misses, so their shares, and those of the lowest frequencies, depend on the mesh. The four-phonon rates are sampled at random, so the lifetime and share of a mode that is scattered mostly that way can be far off.", "It would be 100% higher without four-phonon scattering, 3% higher with one isotope of each element, and the same by relaxation times. The rise without four-phonon scattering is more than those collisions' share suggests, partly since it rests on modes with little other scattering, which are sampled coarsely. Tunnelling between modes gives 14% of it, or 0.31 W/(m K), which is left out of the shares of the heat above. Our own correction for the longest sound waves, which phono3py's mesh samples poorly, gives 7% of the conductivity. In grains of 100 nm, whose walls scatter every phonon, it is 1.83 W/(m K), or 83% as much. That includes 0.32 W/(m K) of tunnelling, which was calculated again with the walls' scattering added to the modes' widths. Of the heat in those grains, tunnelling aside, half is carried below 112 cm⁻¹ and nine tenths below 214, and the lowest three branches carry 25%. With tunnelling, the conductivity within such a grain is 2.04 W/(m K) along a, 2.04 along b and 1.41 along c. Tunnelling isn't calculated again for the mean values without four-phonon scattering and with one isotope of each element, but is held at 0.31 W/(m K).", "By the fitted force constants, the lowest optical mode at Γ is 63 cm⁻¹, moving the atoms mostly perpendicular to c, with 68% of its kinetic energy on Mg and 32% on Se (30% on Se2); and the lowest mode of the waves that double the cell, at Z, is 39 cm⁻¹, moving the atoms mostly perpendicular to c, with 80% of its kinetic energy on Se (41% on Se2 and 39% on Se3) and 18% on Ca (18% on Ca2). Under 40 cm⁻¹ the fit can be off by tens of cm⁻¹, and can hide a weak instability. A mode can be low because its atoms are heavy, so these shares needn't show which atom is held most loosely.", "At 300 K its phonons are strongly damped. Heat then also shifts their frequencies, which is left out, and can change the value by a third or more.", "A separate calculation of its harmonic spectrum, by frozen waves, found no imaginary mode at its own wavevectors."]}, "run_times": {"this_property": ["Drawing of randomly displaced supercells: 1 s on 4 vCPUs (AMD EPYC).", "r²SCAN+rVV10 single point, 80 runs: from 6 s (32 atoms, 2×2×2 k-mesh) to 19 s (40 atoms, 18 k-points) on 16 vCPUs (AMD EPYC), summing to 15 min.", "r²SCAN+rVV10 single point, 14 runs (24 atoms, 12 k-points): 12 to 22 s each on 4 vCPUs (AMD EPYC), summing to 4.0 min.", "r²SCAN DFPT permittivity and Born charges with their ground state (8 atoms, 100 k-points, further k-points of its own for the field's response): 16 s on 16 vCPUs (AMD EPYC).", "phono3py and FourPhonon, phonon Boltzmann transport with three-phonon scattering and randomly sampled four-phonon processes, after a fit of force constants to given forces (8 atoms, 1,445 three-phonon q-points): 3.5 min on 16 vCPUs (AMD EPYC).", "Together these used 5.2 vCPU-hours."]}}